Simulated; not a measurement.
{"formula": "BaSr2Ca", "space_group": "Pmmm", "property": "plasma frequency and Fermi velocity", "method": {"name": "r²SCAN", "program": "The DFT code and BoltzTraP2 26.3.1", "known_error": "In our tests on 28 metals, its plasma frequencies missed the measured ones by 13% in the median and were mostly too high, most of all in the magnets Fe and FeSn, at 1.7 and 2.6 times the measured."}, "notes": ["BoltzTraP2 interpolated the bands from 1508 irreducible k-points. The sums over the Fermi surface are at 300 K, without spin–orbit coupling. The plasma frequency is Drude's, unscreened. All electrons are taken to have one mean free path λ, which isn't calculated. Correlations that make electrons heavier are left out.", "These are the figures of the magnetic order that is given, and can change much with that order."], "caution": "The crystal's structure or ground state is in some doubt; see the notes after the results.", "structure": {"cell": {"a": 4.621, "b": 5.229, "c": 9.141}, "sites": [["Ba", "1a", 0, 0, 0], ["Sr", "2t", 0.5, 0.5, 0.2684], ["Ca", "1c", 0, 0, 0.5]], "relaxed_in": "r²SCAN", "starting_structure": "a calculated one from the Alexandria database"}, "values": {"plasma_frequency_eV": 1.63, "rms_fermi_velocity_1e5_m_per_s": 2.83, "resistivity_times_mean_free_path_1e-16_ohm_m2": 58.0, "lowest_plasma_frequency_eV": 1.56, "highest_plasma_frequency_eV": 1.72, "resistivity_times_mean_free_path_along_best_axis_1e-16_ohm_m2": 53.9, "resistivity_times_mean_free_path_along_worst_axis_1e-16_ohm_m2": 61.2}, "ground_state": {"method": "r²SCAN", "program": "dft", "energy_above_hull_meV_per_atom": 34, "magnetic_order": "antiferromagnetic"}, "notes_on_the_results": {"notes": ["The plasma frequency is 1.72 eV along b, 1.60 along a and 1.56 along c, with a root mean square of 1.63. On their own k-mesh, these sums have 0.70 states per eV and atom at the Fermi level.", "The resistivity times λ is 53.9 × 10⁻¹⁶ Ω m² along b, 59.4 along a and 61.2 along c, with a harmonic mean of 58.0.", "The remaining notes are on the crystal's structure and ground state.", "The crystal's relaxation began in space group P4/mmm with 4 atoms in the primitive cell, and didn't keep that symmetry.", "Another structure of this formula, one from the Materials Project in space group Fm-3m, lies 6 meV per atom below the crystal.", "Only some starts reach its moments, and DFT often gives such a metal moments that the real one lacks, so this one's may not be real."]}, "run_times": {"this_property": ["r²SCAN single point with band energies, 10 runs (8 atoms, 210 k-points, spin-polarised): from 14 s (bands at 36 k-points) to 1.9 min (bands at 754 k-points) on 16 vCPUs, summing to 9.4 min.", "BoltzTraP2, band interpolation and Boltzmann transport, 5 runs (8 atoms, 16 bands): from 2 s (92 irreducible k-points) to 16 s (1,508 irreducible k-points) on 4 vCPUs (AMD EPYC), summing to 31 s.", "Together these used 2.5 vCPU-hours."]}}